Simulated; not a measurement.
{"formula": "Ba2Cu2ZrSe5", "space_group": "C2/m", "property": "phonon spectrum", "method": {"name": "harmonic phonons by finite displacements in r²SCAN+rVV10", "program": "The DFT code for the forces and phonopy 4.13 for the interpolation, with our own scripts for the force constants and sums", "known_error": "In our tests of r²SCAN on insulators without moments, the highest optical frequency at Γ, without any longitudinal shift, was typically 1.3% from the measured one (91 crystals) and the entropy at 298 K 1.2% (62), with nine in ten within about 6 and 4%, but one soft polar mode was 30% too low."}, "notes": ["The force constants are from frozen waves at 6 distinct wavevectors, on a superlattice that is at least 8 Å across.", "The band gap in r²SCAN+rVV10 is too small for Born charges, so the LO–TO splitting is left out near Γ, and the top of each band of modes may be too low. So may the highest frequency, and any gap between the bands may be too wide or not be real.", "On a superlattice under 10 Å across the displacements may be off by 5% or more, since it has few of the long waves on which they rest.", "The sums over the modes are given whether or not the crystal survives to each temperature, and leave out anharmonicity and thermal expansion.", "An instability between the calculated wavevectors could be missed, as could a weak one to a uniform strain.", "The Debye temperature is that of a Debye spectrum with the same mean frequency, and can lie far from the usual one, which rests on the sound waves.", "The dispersion's lines are in the reciprocal axes of the conventional cell, and run from Γ up to the wave that doubles the primitive cell. A point with * is interpolated, which is least sure for the lowest branches, and can make a real mode imaginary. On a superlattice under 10 Å across, a low mode with * can be off by half or more, as one was in our test of HfVGe. Without the LO–TO splitting, its longitudinal modes may be too low at ζ = 0, and any interpolated point is less sure.", "Wavevectors q are in the reciprocal axes of the conventional cell.", "The remaining notes are on the crystal's structure and ground state.", "r²SCAN+rVV10 puts Cu's and Ag's filled d levels too high, so such a compound's gap is typically 0.6 to 1.1 eV too narrow, and can close."], "caution": "Some of these results are doubtful; see the notes after them.", "values": {"has_imaginary_modes": false, "highest_frequency_cm-1": 227, "optical_frequencies_at_gamma_cm-1": [43, 58, 59, 61, 65, 84, 85, 89, 90, 92, 100, 101, 125, 134, 137, 143, 154, 158, 161, 178, 183, 184, 196, 198, 203, 205, 219], "frequencies_at_zone_boundary_cm-1": {"q = (1, 0, 0)": [32, 35, 43, 43, 50, 53, 59, 66, 78, 87, 88, 90, 95, 97, 115, 122, 132, 134, 139, 148, 160, 167, 181, 184, 195, 196, 199, 203, 216, 227], "q = (0, 0, 1/2)": [36, 38, 39, 40, 48, 59, 61, 67, 78, 79, 83, 90, 94, 95, 111, 123, 135, 135, 137, 157, 163, 169, 180, 183, 196, 198, 201, 202, 216, 225], "q = (1, 0, 1/2)": [41, 42, 42, 49, 49, 56, 60, 71, 77, 77, 83, 92, 95, 99, 110, 122, 130, 134, 135, 157, 168, 171, 183, 187, 193, 197, 198, 199, 212, 219], "q = (1/2, 1/2, 1/2)": [50, 53, 56, 67, 70, 74, 83, 84, 90, 90, 92, 98, 119, 120, 122, 130, 134, 137, 148, 156, 157, 167, 171, 187, 192, 193, 195, 200, 205, 211], "q = (1/2, 1/2, 0)": [51, 56, 62, 71, 74, 74, 77, 80, 85, 85, 98, 101, 114, 122, 126, 128, 131, 131, 151, 157, 160, 167, 175, 188, 192, 194, 196, 198, 207, 208]}, "dispersion_cm-1": {"(ζ, 0, 0)": {"ζ = 0": [0, 0, 0, 43, 58, 59, 61, 65, 84, 85, 89, 90, 92, 100, 101, 125, 134, 137, 143, 154, 158, 161, 178, 183, 184, 196, 198, 203, 205, 219], "ζ = 1/2*": [26, 31, 43, 45, 48, 53, 59, 68, 72, 86, 87, 88, 94, 97, 115, 124, 130, 136, 141, 153, 158, 167, 179, 183, 191, 196, 199, 200, 213, 221], "ζ = 1": [32, 35, 43, 43, 50, 53, 59, 66, 78, 87, 88, 90, 95, 97, 115, 122, 132, 134, 139, 148, 160, 167, 181, 184, 195, 196, 199, 203, 216, 227]}, "(0, ζ, 0)": {"ζ = 0": [0, 0, 0, 43, 58, 59, 61, 65, 84, 85, 89, 90, 92, 100, 101, 125, 134, 137, 143, 154, 158, 161, 178, 183, 184, 196, 198, 203, 205, 219], "ζ = 1/2*": [51, 55, 65, 66, 71, 75, 82, 84, 85, 88, 93, 100, 114, 123, 124, 129, 132, 134, 151, 156, 159, 169, 175, 187, 192, 194, 196, 198, 207, 208], "ζ = 1": [32, 35, 43, 43, 50, 53, 59, 66, 78, 87, 88, 90, 95, 97, 115, 122, 132, 134, 139, 148, 160, 167, 181, 184, 195, 196, 199, 203, 216, 227]}, "(0, 0, ζ)": {"ζ = 0": [0, 0, 0, 43, 58, 59, 61, 65, 84, 85, 89, 90, 92, 100, 101, 125, 134, 137, 143, 154, 158, 161, 178, 183, 184, 196, 198, 203, 205, 219], "ζ = 1/4*": [20, 22, 36, 43, 52, 54, 63, 66, 81, 83, 87, 91, 92, 95, 108, 124, 133, 137, 139, 156, 160, 167, 179, 181, 195, 196, 198, 202, 207, 223], "ζ = 1/2": [36, 38, 39, 40, 48, 59, 61, 67, 78, 79, 83, 90, 94, 95, 111, 123, 135, 135, 137, 157, 163, 169, 180, 183, 196, 198, 201, 202, 216, 225]}}, "density_of_states": {"bin_width_cm-1": 20, "percent_of_modes": [0, 2, 11, 12, 16, 8, 11, 10, 7, 15, 9, 0]}, "mean_frequency_cm-1": 125, "mean_frequency_by_element_cm-1": {"Ba": 86, "Cu": 123, "Zr": 127, "Se": 142}, "debye_temperature_of_the_mean_frequency_K": 240, "widest_gap_cm-1": 0, "zero_point_energy_meV_per_atom": 23.3, "vibrational_free_energy_meV_per_atom": {"50 K": 22, "100 K": 16, "200 K": -9, "298 K": -46, "600 K": -202, "1000 K": -470}, "vibrational_entropy_J_per_K_mol_atoms": {"50 K": 6.0, "100 K": 16.4, "200 K": 31.2, "298 K": 40.6, "600 K": 57.7, "1000 K": 70.4}, "isochoric_heat_capacity_J_per_K_mol_atoms": {"50 K": 10.7, "100 K": 18.8, "200 K": 23.1, "298 K": 24.1, "600 K": 24.7, "1000 K": 24.9}, "isochoric_specific_heat_at_298_K_J_per_g_K": 0.271, "mean_on_site_force_constant_N_per_m": {"Ba": 70, "Cu": 67, "Zr": 102, "Se": 106}, "rms_displacement_along_one_axis_at_298_K_Å": {"Ba": 0.11, "Cu": 0.122, "Zr": 0.102, "Se": 0.097}, "rms_displacement_along_one_axis_at_0_K_Å": {"Ba": 0.041, "Cu": 0.052, "Zr": 0.043, "Se": 0.043}, "rms_displacement_by_axis_at_298_K_Å": {"Ba": {"a": 0.111, "b": 0.092, "c": 0.13}, "Cu": {"a": 0.116, "b": 0.132, "c": 0.116}, "Zr": {"a": 0.105, "b": 0.106, "c": 0.098}, "Se": {"a": 0.099, "b": 0.096, "c": 0.096}}}, "structure": {"cell": {"a": 14.056, "b": 4.104, "c": 9.487, "beta": 115.69}, "sites": [["Ba", "4i", 0.1762, 0, 0.7016], ["Cu", "4i", 0.4505, 0, 0.7167], ["Zr", "2a", 0, 0, 0], ["Se", "2d", 0, 0.5, 0.5], ["Se", "4i", 0.1459, 0, 0.3031], ["Se", "4i", 0.3852, 0, 0.0521]], "relaxed_in": "r²SCAN+rVV10", "starting_structure": "a calculated one, made by putting other elements into a structure from the Materials Project or the Crystallography Open Database and relaxing it with the learned potential PET-OMat"}, "ground_state": {"method": "r²SCAN+rVV10", "program": "dft", "energy_above_hull_meV_per_atom": 0, "magnetic_order": "none"}, "notes_on_the_results": {"notes": ["With so small a gap the electrons are smeared by 0.15 eV, as a metal's are, which can put some of them across it.", "The zone's boundary is listed only where a wave doubles the cell. The softest mode there has 32% of its kinetic energy on Ba, 32% on Cu and 29% on Se, and moves the atoms mostly along b. Cu moves furthest.", "The spectrum has no gap wider than 6 cm⁻¹."]}, "run_times": {"this_property": ["r²SCAN+rVV10 single point, 90 runs: from 14 s (10 atoms, 288 k-points) to 74 s (20 atoms, 144 k-points) on 16 vCPUs (AMD EPYC), summing to 74 min.", "phonopy, phonon spectrum and thermal properties from given force constants (10 atoms): 3 s on 4 vCPUs (AMD EPYC).", "phonopy, phonon density of states from given force constants (10 atoms): 2 s on 4 vCPUs (AMD EPYC).", "phonopy, phonon dispersion from given force constants (10 atoms): 2 s on 4 vCPUs (AMD EPYC).", "Together these used 20 vCPU-hours."]}}